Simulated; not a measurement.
{"formula": "LiNb6Cl19", "space_group": "Pmma", "property": "point defect", "of": {"defect": "S on Cl's site", "site": ["Cl", "4j", 0.1547, 0.5, 0.9345]}, "method": {"name": "HSE06 supercell at one k-point, with the atoms held where r²SCAN+rVV10 left them after a search in PBEsol, and corrected for its size", "program": "VASP 6.6.1, with our DFT code for the band gap and the permittivities, and pydefect 0.10.1 for the correction"}, "notes": ["Charges from +1 to −1 were calculated, in a supercell of 104 atoms whose images lie 9.3 Å apart. There, at one mean-value k-point, away from Γ, VASP relaxed ten defect structures with PBEsol, and then, with r²SCAN+rVV10, the best at each charge that the defect held. A relaxation stops, often at its first step in the second functional, once it is predicted to gain under 4 meV more in the first or 8 meV in the second, and that gain is counted. One that runs out of steps may have up to 50 meV left. The size correction (after Kumagai and Oba) uses a static permittivity of 4.1 to 7.5 by axis. Of three sites it is on the one that is lowest at a charge of −1, by 0.55 and 1.39 eV in PBEsol. Its other charges were started only there, and on another site its levels may differ. Of the eight sites that Cl has, only three were calculated."], "caution": "Some of these results are doubtful; see the notes after them.", "values": {"stable_charges": null, "transition_levels": null}, "structure": {"cell": {"a": 28.051, "b": 6.772, "c": 6.411}, "sites": [["Li", "2a", 0, 0, 0], ["Nb", "4j", 0.1893, 0.5, 0.2832], ["Nb", "8l", 0.1057, 0.2879, 0.1561], ["Cl", "2f", 0.25, 0.5, 0.5806], ["Cl", "4i", 0.0557, 0, 0.3099], ["Cl", "4i", 0.1534, 0, 0.0119], ["Cl", "4j", 0.0505, 0.5, 0.3373], ["Cl", "4j", 0.1547, 0.5, 0.9345], ["Cl", "4k", 0.25, 0.2619, 0.1356], ["Cl", "8l", 0.0552, 0.2539, 0.8573], ["Cl", "8l", 0.1507, 0.2456, 0.4795]], "relaxed_in": "r²SCAN+rVV10", "starting_structure": "a measured one from the Crystallography Open Database"}, "ground_state": {"method": "r²SCAN+rVV10", "program": "our DFT code", "energy_above_hull_meV_per_atom": 0, "magnetic_order": "none"}, "notes_on_the_results": {"notes": ["VASP then ran HSE06 on three of the defect's structures and on the perfect cell, with the atoms held. Those are the states that were stable in r²SCAN or might become so, and the hybrid hasn't tested any other charge. The valence-band top is the perfect cell's highest level, moved by r²SCAN's step from its k-point to the true top, and the gap of 1.7 eV is HSE06's by our DFT code.", "Its levels in HSE06 aren't settled, since not every run finished soundly.", "Counting from the valence-band top, the study from r²SCAN+rVV10's energies, in the same gap, has (+1/0) at 0.19 eV; (0/−1) at 1.07 eV.", "These further numbers aren't settled. By HSE06's own states, at 0 and −1, (0/−1) lies 0.57 eV below the conduction-band bottom.", "The remaining notes are on the crystal's structure and ground state.", "At its size, the gap in r²SCAN+rVV10 is typically 20 to 40% too narrow, by our tests, and can be under half the real one."], "on_the_method": {"known_error": "Only two deep acceptors' levels were checked, which were 0.06 and 0.13 eV deeper than measured."}}, "run_times": {"this_property": ["Our DFT code, r²SCAN single point, 2 runs (52 atoms): 12 s (12 k-points) and 36 s (32 k-points) on 16 vCPUs (AMD EPYC).", "Our DFT code, r²SCAN single point with band energies, 4 runs (52 atoms): from 22 s (25 k-points, bands at 4 k-points) to 43 s (24 k-points, bands at 62 k-points) on 16 vCPUs, summing to 2.3 min.", "Our DFT code, HSE06 single point with band energies (52 atoms, 9 k-points, bands at 2 k-points): 10 min on 32 vCPUs (Intel Xeon).", "Our DFT code, r²SCAN DFPT Γ-point phonons, permittivity and Born charges with their ground state (52 atoms, 24 k-points, further k-points of its own for the field's response): 15 min on 16 vCPUs (Intel Xeon).", "pydefect, finite-size charge corrections, 11 runs: 3 to 4 s each on 4 vCPUs (AMD EPYC), summing to 37 s.", "Its runs, timed or not, include those on the perfect crystal, and the semilocal search for the defect's structures."]}}